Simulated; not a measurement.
{"formula": "Cu2CdSnTe3S", "space_group": "Cm", "property": "surface energy and band edges", "of": {"face": "(0 0 1)", "terminations": ["half a plane of Cu, with 2 Te at 1.41 Å beneath it as cut", "half a plane of Cu, with Te at 1.12 Å beneath it as cut"]}, "method": {"name": "r²SCAN+rVV10 on a slab", "program": "dft"}, "notes": ["The cut leaves half of one plane on each side, and a face that ends in a whole plane can have very different values.", "The cut breaks 8.2 Cu–Te (2.57 to 2.62 Å) and 2.7 Cu–S (2.28 Å) bonds per nm², for the two new faces together.", "The slab's two sides differ, so its energy and stress are their means, and any pair of numbers is in the order of the terminations.", "The slab is bare and stoichiometric. A learned potential (PET-OMat) chose its cut.", "The values leave out spin–orbit coupling.", "The remaining notes are on the crystal's structure and ground state.", "The ground state's two gaps alone don't show whether spin–orbit coupling has inverted the bands.", "r²SCAN+rVV10 puts Cu's and Ag's filled d levels too high, so such a compound's gap is typically 0.6 to 1.1 eV too narrow, and can close."], "caution": "Some of these results are doubtful; see the notes after them.", "values": {"mean_surface_energy_J_per_m2": null, "ionisation_energy_eV": null, "electron_affinity_eV": null}, "structure": {"cell": {"a": 8.544, "b": 8.569, "c": 7.3, "beta": 125.2}, "sites": [["Cu", "4b", 0, 0.2241, 0], ["Cd", "2a", 0.4687, 0, 0.4588], ["Sn", "2a", 0.0053, 0, 0.4693], ["Te", "2a", 0.6062, 0, 0.1873], ["Te", "4b", 0.1336, 0.25, 0.763], ["S", "2a", 0.101, 0, 0.2046]], "relaxed_in": "r²SCAN+rVV10", "starting_structure": "a calculated one from the Open Quantum Materials Database", "slab": {"atoms": 32, "thickness_A": 23.9, "surface_cell": {"a": 6.05, "b": 6.05, "gamma": 90.2}}}, "ground_state": {"method": "r²SCAN+rVV10", "program": "dft", "energy_above_hull_meV_per_atom": 32, "magnetic_order": "none"}, "notes_on_the_results": {"notes": ["As cut, the slab seems to have an electric field inside, from a polar cut or from charge that passes between its sides, and it wasn't relaxed. Another termination of this face needn't have one. Such a field tilts a slab's levels, and makes its energy depend on its thickness. So its figures are unreliable, and none is given as a value."], "on_the_method": {"known_error": "None applies, since it gives no value."}}, "run_times": {"this_property": ["The learned potential PET-OMat, first guess at the structure, which DFT may not use (8 atoms): 13 s on 4 vCPUs (Intel Xeon).", "The learned potential PET-OMat, screening and relaxations of candidate slabs, 4 runs (at most 128 atoms): from 40 s (1 face) to 4.4 min (13 faces) on 16 vCPUs, summing to 7.7 min.", "r²SCAN+rVV10 single point, 29 runs: from 19 s (24 atoms, 9 k-points, cell with vacuum) to 6.4 min (64 atoms, 40 k-points, cell with vacuum) on 16 vCPUs, summing to 55 min.", "r²SCAN+rVV10 single point, 5 runs: from 19 s (8 atoms, 128 k-points) to 80 s (8 atoms, 150 k-points) on 4 vCPUs, summing to 4.2 min.", "r²SCAN+rVV10 single point (40 atoms, 16 k-points, cell with vacuum): 5 s on one H100 GPU.", "r²SCAN+rVV10 relaxation in a fixed cell, 11 runs (cell with vacuum): from 48 s (24 atoms, 12 k-points, 6 steps) to 3.4 min (64 atoms, 8 k-points, 7 steps) on 16 vCPUs (AMD EPYC), summing to 21 min.", "HSE06 single point with band energies, 2 runs (8 atoms, 75 k-points): 33 s (bands at 3 k-points) and 54 s (bands at 5 k-points) on 16 vCPUs.", "HSE06 single point, 4 runs: from 97 s (8 atoms, 75 k-points) to 20 min (24 atoms, 9 k-points, cell with vacuum) on 16 vCPUs, summing to 44 min.", "HSE06 single point, 2 runs (48 atoms, 6 k-points, cell with vacuum): 42 to 50 min each on 32 vCPUs (AMD EPYC).", "r²SCAN+rVV10 single point with band energies, 2 runs (8 atoms, bands at 1 k-point): 21 s (100 k-points) and 24 s (75 k-points) on 4 vCPUs (Intel Xeon).", "r²SCAN+rVV10 single point with band energies, 4 runs (cell with vacuum): from 81 s (32 atoms, 20 k-points, bands at 20 k-points) to 4.2 min (64 atoms, 12 k-points, bands at 17 k-points) on 16 vCPUs (AMD EPYC), summing to 11 min.", "Together these used 86 vCPU-hours and 5 s of an H100.", "These runs were for 7 cuts of its faces together."]}}